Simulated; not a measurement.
{"formula": "TiIrCuGa", "space_group": "F-43m", "property": "orbital make-up of the electronic states", "method": {"name": "r²SCAN, with Löwdin's projections of the states", "program": "our DFT code", "known_error": "In our tests on 61 crystals, our DFT code and VASP agreed within 0.05 eV on a centre and 1 point on a share nine times in ten, but another choice of orbitals often changes a share by 10 to 60% of itself, and typically moves a centre by 0.1 eV, or by 0.3 for an early metal's d and 0.7 for a metal's p."}, "notes": ["Our DFT code projects the states on free atoms' orbitals, made orthogonal by Löwdin's method, and our own script averages over energy, so counts and shares are approximate.", "A shell's centre is the mean energy of the middle 80% of its filled states, over all its element's atoms, and its marks are the means around their 10% and 90% points. Its count includes its share of the bonds, so a formally empty shell has one too.", "Energies are from the Fermi level, and states are counted down to −12 eV, or −17 for Ti 3d, Ga 4s and Ga 4p. A shell may have gaps between its marks, so its centre is a mean and needn't be a level. Weight in a distant band can pull a mark far out, and the centre too.", "Densities of states are of both spins, and are converged to about 5%, except beside narrow peaks and in dips. Those at the Fermi level are averaged over about 0.1 eV, so beside a steep edge they take in its tail.", "The rest of the states lies in shells that aren't named, such as most elements' outer s, or in no orbital, as between the atoms. Most metals' empty p shells aren't projected on, so their neighbours' counts and shares take in part of that weight.", "These states are calculated without spin–orbit coupling, which would split Ir 5d."], "structure": {"cell": {"a": 6.067}, "sites": [["Ti", "4a", 0, 0, 0], ["Ir", "4c", 0.25, 0.25, 0.25], ["Cu", "4d", 0.75, 0.75, 0.75], ["Ga", "4b", 0.5, 0.5, 0.5]], "relaxed_in": "r²SCAN", "starting_structure": "a calculated one from the Open Quantum Materials Database"}, "values": {"filled_shells": {"Ti 3d": {"electrons_per_atom": 2.9, "centre_eV": -2.45, "lower_mark_eV": -5.5, "upper_mark_eV": -0.2}, "Ir 5d": {"electrons_per_atom": 8.1, "centre_eV": -3.25, "lower_mark_eV": -5.2, "upper_mark_eV": -1.5}, "Cu 3d": {"electrons_per_atom": 9.7, "centre_eV": -3.46, "lower_mark_eV": -4.5, "upper_mark_eV": -2.2}, "Ga 4s": {"electrons_per_atom": 1.2, "centre_eV": -7.71, "lower_mark_eV": -9.5, "upper_mark_eV": -2.6}, "Ga 4p": {"electrons_per_atom": 2.7, "centre_eV": -3.92, "lower_mark_eV": -6.5, "upper_mark_eV": -0.6}}, "states_at_the_fermi_level_per_eV_per_atom": 0.81, "mean_states_per_eV_per_atom_in_ranges_from_the_fermi_level": {"−1.5 to 0 eV": 0.52, "−0.3 to 0 eV": 0.75, "0 to 0.3 eV": 0.75, "0 to 1.5 eV": 0.46}, "shares_at_the_fermi_level_percent": {"Ti 3d": 46, "Ir 5d": 18, "Ga 4p": 17, "Cu 3d": 11, "Ga 4s": 1, "the rest": 7}, "states_at_the_fermi_level_per_eV_per_atom_of_its_element": {"Ti 3d": 1.49, "Ir 5d": 0.58, "Cu 3d": 0.36, "Ga 4s": 0.042, "Ga 4p": 0.54}}, "ground_state": {"method": "r²SCAN", "program": "our DFT code", "energy_above_hull_meV_per_atom": 89, "magnetic_order": "none"}, "notes_on_the_results": {"notes": ["Within 1.5 eV of the Fermi level the density of states, per eV and atom and averaged over about 0.1 eV, is highest (1.24) at the upper end of that range. Unaveraged, it is under 0.002, as in a gap or a very light band, from about +0.38 to +0.88 eV."]}, "run_times": {"this_property": ["Our DFT code, r²SCAN single point with density of states (4 atoms, 10×10×10 k-mesh, 19×19×19 k-mesh for the density of states): 43 s on 4 vCPUs (Intel Xeon)."]}}